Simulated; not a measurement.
{"formula": "Sr5CaS6", "space_group": "C2/m", "property": "relaxed structure and formation energy", "method": {"name": "r²SCAN+rVV10", "program": "dft", "known_error": "On compounds with a large volume per atom in our tests, it missed measured formation enthalpies by 0.06 eV per atom and volumes by 1.7% on average. Its competing phases and elements may have used any of our builds. Put on one zero, their energies agreed within 0.13 meV per atom in nine of ten, but about one magnetic run in fifty ended in another state."}, "notes": ["A learned potential took the relaxation's first steps, and DFT finished it. No distortion of lower symmetry was looked for, except any that an order of spins or orbitals brings, so the crystal may be unstable against one.", "The hull is built from a list of measured and predicted phases of these elements, in the same method. Most of those were relaxed by a learned potential and then loosely by DFT, which in a few left the potential's cell as it was.", "A label such as Sr1 counts that element's sites, in the structure's order.", "The formation energy is relative to fcc Sr (ferromagnetic in r²SCAN+rVV10, unlike the real metal; the moments lower that metal by about 8 meV per Sr atom), fcc Ca and orthorhombic S₈.", "Our list of phases has no other structure of this formula, so none was compared.", "The gap in r²SCAN+rVV10 is typically 20 to 30% too narrow, by our tests."], "values": {"formation_energy_eV_per_atom": -2.479, "energy_above_hull_meV_per_atom": 10, "cohesive_energy_eV_per_atom": 5.01, "band_gap_eV": 2.82, "gap_is_direct": false, "least_direct_gap_eV": 3.28, "density_g_per_cm3": 3.5, "volume_Å3_per_atom": 26.49, "magnetic_order": "none", "dimensions_of_bonding": 3, "is_polar": false, "nearest_neighbours_Å": {"Ca–S": 2.92, "Sr–S": 2.98}, "neighbours": {"Sr1": "6 S (4 at 2.98 and 2 at 3.05 Å) [SrS₆ octahedron]", "Sr2": "6 S (4 at 2.98 and 2 at 3.04 Å) [SrS₆ octahedron]", "Sr3": "6 S (2 at 2.98 and 4 at 2.99 Å) [SrS₆ octahedron]", "Ca": "6 S at 2.92 Å [CaS₆ octahedron]", "S1": "1 Ca at 2.92 Å and 5 Sr (4 at 2.98 and 1 at 3.05 Å)", "S2": "1 Ca at 2.92 Å and 5 Sr (2 at 2.98, 2 at 2.99 and 1 at 3.04 Å)"}, "lowest_mixture_of_other_formulas": [{"formula": "SrS", "space_group": "Fm-3m", "share_of_atoms": 0.833, "formation_energy_eV_per_atom": -2.489, "structure_is_from": "the Materials Project"}, {"formula": "CaS", "space_group": "Fm-3m", "share_of_atoms": 0.167, "formation_energy_eV_per_atom": -2.485, "structure_is_from": "the Materials Project"}], "energy_above_that_mixture_meV_per_atom": 10}, "structure": {"cell": {"a": 7.303, "b": 12.649, "c": 7.301, "beta": 109.48}, "sites": [["Sr", "2a", 0, 0, 0], ["Sr", "4g", 0, 0.3329, 0], ["Sr", "4h", 0, 0.1665, 0.5], ["Ca", "2d", 0, 0.5, 0.5], ["S", "4i", 0.2562, 0, 0.7451], ["S", "8j", 0.2448, 0.3371, 0.7457]], "relaxed_in": "r²SCAN+rVV10", "before_relaxation": {"source": "a calculated one from the Alexandria database", "space_group": "C2/m", "cell": {"a": 7.36, "b": 12.748, "c": 7.358, "beta": 109.48}, "sites": [["Sr", "2a", 0, 0, 0], ["Sr", "4g", 0, 0.3332, 0], ["Sr", "4h", 0, 0.1666, 0.5], ["Ca", "2d", 0, 0.5, 0.5], ["S", "4i", 0.2561, 0, 0.7448], ["S", "8j", 0.2449, 0.337, 0.7459]]}}, "notes_on_the_results": {"notes": ["Through their 6 S, Sr1 and Sr2 each share edges with 10 Sr and 2 Ca, and corners with 4 Sr (Sr–S–Sr 177 to 178°) and 2 Ca. Through its 6 S, Sr3 shares edges with 9 Sr and 3 Ca, and corners with 6 Sr (Sr–S–Sr 177 to 178°). Through its 6 S, Ca shares edges with 12 Sr, and corners with 6 Sr.", "The relaxed crystal is itself among the listed phases, one from Alexandria.", "No moments survive from a start with parallel spins.", "The band gap is indirect, from Γ to the zone-boundary point k = (0, 1, 0). The least direct gap lies at a point near k = (0, 0.87, 0). Here k is in the reciprocal axes of the conventional cell."]}, "run_times": {"relaxation_and_ground_state": ["The learned potential PET-MAD, first guess at the structure, which DFT may not use (12 atoms): 20 s on 4 vCPUs (AMD EPYC).", "r²SCAN+rVV10 single point (12 atoms, 3×3×3 k-mesh, spin-polarised): 15 s on 4 vCPUs (AMD EPYC).", "r²SCAN+rVV10 single point (12 atoms, 5×5×5 k-mesh): 8 s on 16 vCPUs (AMD EPYC).", "r²SCAN+rVV10 relaxation (12 atoms, 3×3×3 k-mesh, 5 steps): 9 s on 16 vCPUs (AMD EPYC).", "r²SCAN+rVV10 single point with band energies, 2 runs (12 atoms, 36 k-points): 8 s (bands at 40 k-points) and 13 s (bands at 84 k-points) on 16 vCPUs (AMD EPYC).", "r²SCAN+rVV10 single point with band energies, 2 runs (12 atoms, 36 k-points, bands at 8 k-points): 15 to 16 s each on 4 vCPUs (AMD EPYC).", "Together these used 15 vCPU-minutes."]}}